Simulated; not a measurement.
{"formula": "K2PdBrCl3", "space_group": "Amm2", "property": "Bader charges", "method": {"name": "r²SCAN+rVV10, with Bader's analysis of the density", "program": "our DFT code", "known_error": "In our tests on over 100 crystals, our DFT code's and VASP's mean charges of an element differed by 0.01 e in the median, and by about 0.3 e at most, in perchlorates, where our DFT code's match a calculation with all the electrons."}, "notes": ["A Bader charge is not an oxidation state: in a salt it's usually smaller, and in an alloy it also counts how the atoms share the space.", "Our own script averages the atoms' charges, and gives any maximum of the density on a bond between two like atoms of a non-metal or metalloid to those atoms.", "The remaining notes are on the crystal's structure and ground state.", "In our tests on compounds of Rh, Ir, Pd, Pt or Au with oxygen or a halogen, the gap in r²SCAN+rVV10 was typically 30 to 50% narrower than HSE06's, which may itself be too wide."], "values": {"mean_charges_e": {"K": 0.86, "Pd": 0.58, "Br": -0.5, "Cl": -0.6}, "mean_basin_volumes_Å3": {"K": 20.5, "Pd": 21.5, "Br": 36.5, "Cl": 30.8}}, "structure": {"cell": {"a": 4.062, "b": 10.299, "c": 9.721}, "sites": [["K", "4d", 0, 0.2394, 0], ["Pd", "2b", 0.5, 0, 0.2517], ["Br", "2b", 0.5, 0, 0.5024], ["Cl", "2b", 0.5, 0, 0.0113], ["Cl", "4e", 0.5, 0.2249, 0.2514]], "relaxed_in": "r²SCAN+rVV10", "starting_structure": "a calculated one from the Materials Project"}, "ground_state": {"method": "r²SCAN+rVV10", "program": "our DFT code", "energy_above_hull_meV_per_atom": 1, "magnetic_order": "none"}, "notes_on_the_results": {"notes": ["The basins leave out 6% of the cell, where the density is under 0.001 electrons per bohr³."]}, "run_times": {"this_property": ["Our DFT code, r²SCAN+rVV10 single point with Bader charges (7 atoms, 192 k-points): 31 s on 4 vCPUs (Intel Xeon)."]}}